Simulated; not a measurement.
{"formula": "WN2", "space_group": "Fd-3m", "property": "relaxed structure and formation energy", "method": {"name": "r²SCAN", "program": "our DFT code", "known_error": "On compounds other than oxides and halides in our tests, it missed measured formation enthalpies by 0.06 eV per atom and volumes by 1.6% on average. Its competing phases and elements may have used one too. Put on one zero, their energies agreed within 0.13 meV per atom in nine of ten, but about one magnetic run in fifty ended in another state."}, "notes": ["A learned potential took the relaxation's first steps, and DFT finished it. No distortion of lower symmetry was looked for, except any that an order of spins or orbitals brings, so the crystal may be unstable against one.", "The values with spin–orbit coupling rest on a further run, with no atom moved. All the others leave it out. In our tests on six compounds, our DFT code and VASP differed by 0.01 eV per atom on average in the coupling's effect on the formation energy.", "The hull is built from a list of measured and predicted phases of these elements, in the same method. Most of those were relaxed by a learned potential and then loosely by DFT, which in a few left the potential's cell as it was.", "In our tests the cohesive energies of 22 transition metals missed by 0.4 eV per atom on average, and a compound carries its elements' errors in proportion.", "The formation energy is relative to bcc W and N₂ molecules."], "caution": "Some of these results are doubtful; see the notes after them.", "values": {"formation_energy_eV_per_atom": -0.305, "energy_above_hull_meV_per_atom": 166, "cohesive_energy_eV_per_atom": 6.15, "band_gap_eV": 0.96, "gap_is_direct": true, "least_direct_gap_eV": 0.96, "density_g_per_cm3": 4.58, "volume_Å3_per_atom": 25.62, "magnetic_order": "none", "formation_energy_with_spin_orbit_eV_per_atom": -0.283, "band_gap_with_spin_orbit_eV": 0.91, "least_direct_gap_with_spin_orbit_eV": 0.91, "dimensions_of_bonding": 3, "is_polar": false, "nearest_neighbours_Å": {"W–N": 1.84}, "neighbours": {"W": "4 N at 1.84 Å [WN₄ tetrahedron]", "N": "2 W at 1.84 Å (180° apart)"}, "shortest_distances_of_other_pairs_Å": {"W–W": 3.68}, "lowest_mixture_of_other_formulas": [{"formula": "W2N3", "space_group": "Cm", "share_of_atoms": 0.833, "formation_energy_eV_per_atom": -0.562, "structure_is_from": "the Materials Project"}, {"formula": "N2", "space_group": "Pa-3", "share_of_atoms": 0.167, "formation_energy_eV_per_atom": -0.016, "structure_is_from": "the Materials Project"}], "energy_above_that_mixture_meV_per_atom": 166}, "measured": ["Measured on WN2 (phase not stated): density 7.7 g/cm³ (298 K).", "Measured on WN2 (hexagonal): density 7700 kg/m³, or 7.7 g/cm³.", "Measured on WN2 (hexagonal): density 7700 kg/m³.", "Measured on WN2 (R-3m): volume 13.18 Å³/atom (diffraction)."], "structure": {"origin_choice": 2, "cell": {"a": 8.504}, "sites": [["W", "8a", 0.125, 0.125, 0.125], ["N", "16c", 0, 0, 0]], "relaxed_in": "r²SCAN", "before_relaxation": {"source": "a calculated one from the Materials Project", "space_group": "I-42d", "cell": {"a": 5.823, "c": 8.614}, "sites": [["W", "4a", 0, 0, 0], ["N", "8d", 0.075, 0.25, 0.125]]}}, "notes_on_the_results": {"notes": ["The crystal's relaxation moved far from the starting structure.", "The crystal's relaxation began in space group I-42d with 6 atoms in the primitive cell, and ended within 0.03 Å of the higher symmetry of space group Fd-3m.", "Through its 4 N, W shares corners with 4 W (W–N–W 180°).", "Another structure of this formula, one from the Materials Project in space group P6_3/mmc, lies 59 meV per atom below the crystal. That structure has a formation energy of −0.363 eV per atom and 9.5 Å³ per atom, and is listed with 6 atoms in its primitive cell. On its own mesh of k-points, that structure's gap is 1.6 eV in r²SCAN.", "No moments survive from a start with parallel spins.", "The band gap is direct, at Γ. The valence bands are as high at L, to within 0.01 eV.", "At its size, the gap in r²SCAN is typically 20 to 40% too narrow, by our tests, and can be under half the real one."]}, "run_times": {"relaxation_and_ground_state": ["The learned potential PET-MAD, first guess at the structure, which DFT may not use (6 atoms): 17 s on 4 vCPUs (AMD EPYC).", "Our DFT code, r²SCAN single point, 3 runs (6 atoms): from 5 s (75 k-points) to 6 s (6×6×6 k-mesh) on 4 vCPUs, summing to 17 s.", "Our DFT code, r²SCAN relaxation, 3 runs (6 atoms): from 8 s (75 k-points, 8 steps) to 10 s (6×6×6 k-mesh, 2 steps) on 4 vCPUs, summing to 28 s.", "Our DFT code, r²SCAN single point with band energies, 2 runs (6 atoms, 5×5×5 k-mesh): 6 s (bands at 19 k-points) and 10 s (bands at 94 k-points) on 4 vCPUs.", "Our DFT code, r²SCAN+SOC single point with band energies (6 atoms, 75 k-points, bands at 9 k-points): 10 s on 4 vCPUs (AMD EPYC).", "Together these used 5.9 vCPU-minutes."]}}